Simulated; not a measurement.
{"formula": "Se2O5", "space_group": "P2_1/c", "property": "spin–orbit splittings at the band edges", "method": {"name": "r²SCAN with spin–orbit coupling", "program": "dft", "known_error": "In our tests on 11 semiconductors with no atom heavier than tellurium, r²SCAN's split-off energies were typically 5% under the measured ones (in Carrier and Wei, arXiv:cond-mat/0403409), while its gaps are usually too narrow, and its spin splittings have had only one test against measurement (Sakano et al., arXiv:1205.3005)."}, "notes": ["The bands, and so the gap, were made self-consistent with spin–orbit coupling, with no atom moved.", "The crystal has an inversion, which with time reversal keeps every level twofold, so no band's spins are split.", "Coordinates of k are in the reciprocal axes of the conventional cell.", "The remaining notes are on the crystal's structure and ground state.", "The gap in r²SCAN+rVV10 is typically 20 to 30% too narrow, by our tests."], "caution": "The crystal's structure or ground state is in some doubt; see the notes after the results.", "structure": {"cell": {"a": 4.495, "b": 6.957, "c": 13.589, "beta": 92.35}, "sites": [["Se", "4e", 0.0015, 0.2033, 0.1291], ["Se", "4e", 0.1482, 0.2483, 0.8618], ["O", "4e", 0.2082, 0.6098, 0.8776], ["O", "4e", 0.2073, 0.1541, 0.0384], ["O", "4e", 0.2063, 0.7566, 0.6408], ["O", "4e", 0.2331, 0.5167, 0.3446], ["O", "4e", 0.2475, 0.2103, 0.2294]], "relaxed_in": "r²SCAN+rVV10", "starting_structure": "a measured one from the Crystallography Open Database"}, "values": {"r²SCAN_gap_without_the_coupling_eV": 3.66, "r²SCAN_gap_with_the_coupling_eV": 3.65, "valence_top_at": "near k = (0.5, 0.45, 0)", "conduction_bottom_at": "near k = (0.5, 0.41, 0)", "valence_spin_splitting_meV": 0, "valence_spin_splitting_coefficient_α_eV_Å": 0, "conduction_spin_splitting_meV": 0, "conduction_spin_splitting_coefficient_α_eV_Å": 0}, "ground_state": {"method": "r²SCAN+rVV10", "program": "dft", "energy_above_hull_meV_per_atom": 81, "magnetic_order": "none"}, "notes_on_the_results": {"notes": ["Without the coupling, neither edge is a threefold level that lies clear of the other bands, so no split-off energy is given.", "The remaining notes are on the crystal's structure and ground state.", "Learned potentials relaxed some other structures of this formula and put them higher, and DFT didn't calculate them, so one may still be lower."]}, "run_times": {"this_property": ["r²SCAN single point (28 atoms, 24 k-points): 18 s on 4 vCPUs (AMD EPYC).", "r²SCAN single point (28 atoms, 96 k-points): 17 s on 16 vCPUs (AMD EPYC).", "r²SCAN single point with band energies, 4 runs (28 atoms, 24 k-points): from 13 s (bands at 26 k-points) to 24 s (bands at 59 k-points) on 16 vCPUs, summing to 72 s.", "r²SCAN+SOC single point with band energies (28 atoms, 24 k-points, with a search for the band edges): 38 min on 16 vCPUs (AMD EPYC).", "Together these used 11 vCPU-hours."]}}